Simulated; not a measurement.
{"material": "Pbam PbZrO₃(001), distorted by relaxation, on Pm-3m NiAl(110)", "what": "A dielectric film's permittivity, and the inverse capacitance of its ideal interface, calculated in r²SCAN+rVV10", "check_against_measurements": "The interface capacitance from this method failed its check against measurements, so it is only an ideal, abrupt interface's and shouldn't be taken for a real device's. On six measured capacitors it did worse than guessing, being about 60 m²/F too low for two of amorphous Al₂O₃, for which sapphire stood in, and from 7 too low to 9 too high for the others. The permittivities were far better than guessing, but also missed the bars that were set beforehand: the static one through a few crystals with soft modes, and the electronic one narrowly.", "cell": {"method": "Both lattices are from r²SCAN+rVV10 in VASP, and the electrode is strained to fit the film. This is the pair's smallest fit, whose faces needn't be those that would grow. The learned potential PET-MAD, with D3's dispersion, relaxed 30 placings and chose the endings and how the two lie. r²SCAN+rVV10 in our DFT code then relaxed the stack to 0.01 eV/Å, within any symmetry that it nearly had, and with the electrode's last 3 Å held where that potential left it. The DFT runs have no spin. It wasn't searched for unstable modes, and nothing tests whether the two would react.", "film": {"bulk_lattice_lengths_A": [5.88, 11.804, 8.193], "atoms": 120, "thickness_between_outer_atoms_A": 23.1, "plane_at_the_interface_before_relaxing": "4 Zr and 4 O"}, "electrode": {"bulk_lattice_lengths_A": [2.857, 2.857, 2.857], "atoms": 60, "thickness_between_outer_atoms_A": 8.3, "plane_at_the_interface_before_relaxing": "6 Ni and 6 Al", "strain_in_the_plane": "+2.9% and −2.6%"}, "shortest_distance_across": "1.92 Å, from the electrode's Al to the film's O"}, "warnings": ["Some of these results are doubtful; see the notes after them."], "definitions": "The permittivity is along the film's normal. For a film of thickness t, 1/C per area is t/(ε ε₀) plus this one interface's inverse capacitance, and a capacitor's other interface adds its own. t counts from where the film would begin if all its atoms had the density of its middle, and each Å by which that plane is moved into the film adds 11.29/ε m²/F. A negative value only means that the film acts thinner than t. The added oxide thickness is the same quantity in Å of SiO₂. The electrode's imperfect screening is included. A small part of that, the Fermi level's rise within its bands, was worked out from its levels outside the program. Here t counts from 0.94 Å above the electrode's highest atom. Our DFT code's own output counts t from the input's dielectric_boundary, midway between the two sides, and lacks that small part, so it prints another value.", "with_relaxed_ions": {"method": "r²SCAN+rVV10, on 5×2 k-points with 0.15 eV of Gaussian smearing. A charged sheet over the film draws in 3×10¹² electrons per cm², and the values come from a straight line through the potential's change in the film. The ions relax in its field, at 0 K, with the film free along its normal and in shear but clamped in its plane. Constant forces cancel those that the first relaxation left.", "program": "Our DFT code (PAW, 500 eV)", "known_error": "The permittivity was a median of 4% from measurements at room temperature, on 39 crystals, but four of the five measured above 30 came out 18 to 110% too high. The inverse capacitance failed its check, and in trials on about 40 stacks a thicker film, a tighter relaxation or an electrode's finer k-mesh moved it by up to 0.8 m²/F, but for one that then fell into another structure.", "warnings": ["Some of these results are doubtful; see the notes after them."], "errors_from_the_lines_bend_and_any_leak_alone": {"permittivity": 30.0, "inverse_capacitance_m2_per_F": 0.5}, "static_permittivity": 91.4, "inverse_interface_capacitance_m2_per_F": 0.5, "added_oxide_thickness_A": 0.2, "notes_on_the_results": {"warnings": ["The gate stack's results may be inaccurate because the permittivity varies by 29.9% near the middle of the film. Use a thicker film of one material.", "So high a permittivity rests on a soft mode, and is very sensitive to the lattice and the temperature."]}}, "with_frozen_ions": {"method": "r²SCAN+rVV10, on 5×2 k-points with 0.15 eV of Gaussian smearing. A charged sheet over the film draws in 3×10¹² electrons per cm², and the values come from a straight line through the potential's change in the film. The ions are frozen.", "program": "Our DFT code (PAW, 500 eV)", "known_error": "The permittivity was 5% too high on average, against 36 measured crystals. This inverse capacitance wasn't compared with measurements. A k-mesh twice as fine moved it by up to 0.3 m²/F on ten electrodes. VASP repeated it within 0.5 on five of the six stacks that had a value in both codes.", "warnings": ["Some of these results are doubtful; see the notes after them."], "errors_from_the_lines_bend_and_any_leak_alone": {"permittivity": 0.06, "inverse_capacitance_m2_per_F": 0.2}, "electronic_permittivity": 5.74, "inverse_interface_capacitance_m2_per_F": -0.7, "added_oxide_thickness_A": -0.2, "notes_on_the_results": {"warnings": ["The gate stack's results may be inaccurate because the permittivity varies by 1.0% near the middle of the film. Use a thicker film of one material."]}}, "bulk_crystal": {"method": "The dielectric response of the film's bulk crystal in r²SCAN+rVV10, along the film's normal, at 0 K and in a fixed cell", "program": "our DFT code", "known_error": "Against measurements, the electronic value was 5% too high on average (41 crystals). The static one was a median of 5% off (43), but up to 60% too high where a mode is soft, and over three times too high in rutile.", "warnings": ["Some of these results are doubtful; see the notes after them."], "pressure_at_this_lattice_GPa": -0.1, "static_permittivity": 89.1, "electronic_permittivity": 5.72, "notes_on_the_results": {"warnings": ["The static dielectric tensor may be off by 0.3% because a polar mode is soft. Rerun with .accuracy('high') and without any SCF tolerance, then compare the two tensors."]}}, "structure": {"about": "As relaxed above. The first 120 atoms are the film's.", "cell_in_the_plane_A": [[5.88, 0.0], [0.0, 11.804]], "symbols": "Pb Pb Pb Pb O O O O O O O O Zr Zr Zr Zr O O O O Pb Pb Pb Pb O O O O O O O O Zr Zr Zr Zr O O O O Pb Pb Pb Pb O O O O O O O O Zr Zr Zr Zr O O O O Pb Pb Pb Pb O O O O O O O O Zr Zr Zr Zr O O O O Pb Pb Pb Pb O O O O O O O O Zr Zr Zr Zr O O O O Pb Pb Pb Pb O O O O O O O O Zr Zr Zr Zr O O O O Ni Al Ni Al Ni Al Ni Al Ni Al Ni Al Ni Al Ni Al Ni Al Ni Al Ni Al Ni Al Ni Al Ni Al Ni Al Ni Al Ni Al Ni Al Ni Al Ni Al Ni Al Ni Al Ni Al Ni Al Ni Al Ni Al Ni Al Ni Al Ni Al Ni Al", "positions_A": "0.87 1.59 39.30; 4.82 10.05 38.98; 3.81 4.31 39.30; 1.88 7.66 38.98; 1.27 9.86 39.01; 4.65 2.26 38.84; 4.21 7.85 39.01; 1.71 3.64 38.84; 0.34 0.32 37.42; 3.28 5.58 37.42; 0.33 6.12 37.19; 3.27 11.58 37.19; 4.54 7.28 37.06; 1.48 4.41 36.92; 4.42 1.49 36.92; 1.60 10.42 37.06; 5.52 9.18 36.93; 0.08 3.02 36.42; 3.02 2.88 36.42; 2.58 8.52 36.93; 1.31 1.57 34.91; 4.66 10.27 34.94; 4.25 4.33 34.91; 1.72 7.44 34.94; 1.21 10.50 34.99; 4.76 0.98 34.92; 4.15 7.21 34.99; 1.82 4.92 34.92; 0.14 2.90 33.24; 5.67 9.05 33.03; 2.73 8.65 33.03; 3.09 3.00 33.24; 1.47 4.45 32.89; 4.50 7.36 32.90; 1.56 10.34 32.90; 4.41 1.45 32.89; 0.11 5.98 32.73; 3.05 -0.07 32.73; 0.10 0.04 32.51; 3.04 5.86 32.51; 1.23 1.44 30.77; 4.75 10.31 30.92; 4.17 4.46 30.77; 1.81 7.40 30.92; 1.37 9.96 30.84; 4.61 1.84 30.86; 4.31 7.75 30.84; 1.67 4.06 30.86; 0.03 0.00 29.18; 2.98 5.90 29.18; 0.00 5.87 28.96; 2.94 0.03 28.96; 4.50 7.38 28.80; 1.46 4.45 28.81; 4.40 1.45 28.81; 1.56 10.33 28.80; 5.76 8.97 28.50; 0.27 2.78 28.60; 3.21 3.12 28.60; 2.82 8.74 28.50; 1.27 1.52 26.77; 4.71 10.28 26.73; 4.21 4.38 26.77; 1.77 7.43 26.73; 1.20 10.73 26.75; 4.75 1.17 26.75; 4.15 6.98 26.75; 1.81 4.73 26.75; 0.27 2.77 24.92; 5.77 8.95 24.99; 2.83 8.75 24.99; 3.21 3.13 24.92; 1.47 4.42 24.69; 4.51 7.35 24.71; 1.57 10.36 24.71; 4.41 1.48 24.69; 0.01 5.85 24.54; 2.95 0.05 24.54; -0.02 -0.04 24.33; 2.92 5.95 24.33; 1.25 1.50 22.62; 4.75 10.37 22.70; 4.19 4.40 22.62; 1.81 7.34 22.70; 1.36 10.01 22.67; 4.60 1.89 22.63; 4.30 7.70 22.67; 1.66 4.01 22.63; -0.09 -0.09 20.99; 2.85 5.99 20.99; -0.03 5.74 20.79; 2.91 0.16 20.79; 4.51 7.31 20.64; 1.49 4.39 20.57; 4.43 1.51 20.57; 1.57 10.39 20.64; 5.86 8.87 20.35; 0.41 2.65 20.38; 3.35 3.25 20.38; 2.92 8.84 20.35; 1.22 1.54 18.33; 4.57 10.31 18.80; 4.16 4.36 18.33; 1.63 7.39 18.80; 1.27 10.93 18.65; 4.73 1.34 18.43; 4.21 6.77 18.65; 1.79 4.56 18.43; 0.08 2.95 16.25; 5.86 8.83 17.46; 2.92 8.87 17.46; 3.02 2.95 16.25; 1.37 4.66 16.34; 4.38 7.61 16.73; 1.44 10.09 16.73; 4.31 1.24 16.34; 0.01 6.20 16.25; 2.95 11.51 16.25; 5.86 11.52 16.19; 2.92 6.19 16.19; 4.45 8.85 6.16; 0.04 6.89 6.00; 4.45 6.89 8.11; 0.04 8.85 8.06; 4.45 8.86 10.15; 0.03 6.91 10.11; 4.45 6.90 12.17; 0.03 8.85 12.19; 4.43 8.75 14.13; 0.11 6.79 14.35; 4.45 4.92 6.16; 0.04 2.95 6.00; 4.45 2.95 8.11; 0.04 4.92 8.06; 4.44 4.92 10.04; 0.04 2.95 10.05; 4.45 2.95 11.99; 0.02 4.92 11.96; 4.51 4.87 13.80; 0.04 2.90 14.33; 4.45 0.98 6.16; 0.04 10.82 6.00; 4.45 10.82 8.11; 0.04 0.98 8.06; 4.46 0.97 10.04; 0.05 10.80 10.11; 4.45 10.81 12.14; 0.06 0.98 12.01; 4.41 1.09 13.78; 5.83 10.97 14.34; 1.51 8.85 6.16; 2.98 6.89 6.00; 1.51 6.89 8.11; 2.98 8.85 8.06; 1.51 8.84 10.15; 2.99 6.91 10.11; 1.51 6.90 12.14; 2.97 8.85 12.19; 1.49 8.95 14.13; 2.88 6.74 14.34; 1.51 4.92 6.16; 2.98 2.95 6.00; 1.51 2.95 8.11; 2.98 4.92 8.06; 1.52 4.93 10.04; 2.98 2.95 10.05; 1.51 2.95 11.99; 3.00 4.92 12.01; 1.47 4.81 13.78; 2.98 3.00 14.33; 1.51 0.98 6.16; 2.98 10.82 6.00; 1.51 10.82 8.11; 2.98 0.98 8.06; 1.50 0.98 10.04; 2.97 10.80 10.11; 1.51 10.81 12.17; 2.96 0.98 11.96; 1.57 1.03 13.80; 3.05 10.91 14.35"}, "notes_on_the_results": {"warnings": ["In the film's middle, bonds have changed by 0.05 Å rms and the spacing by −0.1%. So it is no longer quite the named crystal."]}, "run_times": ["structure search with the learned potential PET-MAD and D3 (180 atoms): 457 s on 16 vCPUs (Intel Xeon).", "r²SCAN+rVV10 relaxation of the stack in our DFT code (180 atoms): 805 s on 16 vCPUs (Intel Xeon).", "r²SCAN+rVV10 gating of the stack with frozen ions in our DFT code (180 atoms): 485 s on 32 vCPUs (AMD EPYC).", "r²SCAN+rVV10 gating of the stack with relaxed ions in our DFT code (180 atoms): 2,253 s on 60 vCPUs (Intel Xeon).", "r²SCAN+rVV10 dielectric response of the bulk crystal in our DFT code (40 atoms): 310 s on 32 vCPUs (AMD EPYC)."]}